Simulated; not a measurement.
{"formula": "Tl2InAlF6", "space_group": "R-3", "property": "Bader charges", "method": {"name": "r²SCAN, with Bader's analysis of the density", "program": "our DFT code", "known_error": "In our tests on over 100 crystals, our DFT code's and VASP's mean charges of an element differed by 0.01 e in the median, and by about 0.3 e at most, in perchlorates, where our DFT code's match a calculation with all the electrons."}, "notes": ["A Bader charge is not an oxidation state: in a salt it's usually smaller, and in an alloy it also counts how the atoms share the space.", "Our own script averages the atoms' charges, and gives any maximum of the density on a bond between two like atoms of a non-metal or metalloid to those atoms.", "The values leave out spin–orbit coupling.", "The remaining notes are on the crystal's structure and ground state.", "Without spin–orbit coupling, the gap in r²SCAN of a halide of Tl or Pb is typically about 10% too narrow.", "With spin–orbit coupling a gap in r²SCAN is usually too narrow, so it needn't be nearer the real one than the gap without."], "values": {"mean_charges_e": {"Tl": 0.86, "In": 0.97, "Al": 2.63, "F": -0.89}, "mean_basin_volumes_Å3": {"Tl": 28.2, "In": 24.7, "Al": 3.0, "F": 14.1}}, "structure": {"cell": {"a": 6.436, "c": 14.138}, "sites": [["Tl", "6c", 0, 0, 0.2533], ["In", "3a", 0, 0, 0], ["Al", "3b", 0, 0, 0.5], ["F", "18f", 0.0605, 0.2535, 0.5753]], "relaxed_in": "r²SCAN", "starting_structure": "a calculated one from the Alexandria database"}, "ground_state": {"method": "r²SCAN", "program": "our DFT code", "energy_above_hull_meV_per_atom": 46, "magnetic_order": "none"}, "run_times": {"this_property": ["Our DFT code, r²SCAN single point with Bader charges (10 atoms, 6×6×6 k-mesh): 17 s on 4 vCPUs (Intel Xeon)."]}}